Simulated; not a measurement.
{"formula": "Y2Au3Ga", "space_group": "Pmm2", "property": "Bader charges", "method": {"name": "r²SCAN, with Bader's analysis of the density", "program": "our DFT code", "known_error": "In our tests on over 100 crystals, our DFT code's and VASP's mean charges of an element differed by 0.01 e in the median, and by about 0.3 e at most, in perchlorates, where our DFT code's match a calculation with all the electrons."}, "notes": ["Sites are numbered by element in the order of the structure's list, and are given only where an element's atoms differ by 0.05 e or more.", "A Bader charge is not an oxidation state: in a salt it's usually smaller, and in an alloy it also counts how the atoms share the space.", "Our own script averages the atoms' charges, and gives any maximum of the density on a bond between two like atoms of a non-metal or metalloid to those atoms.", "Electrons between the atoms, as in an electride, count as an atom's unless the density has a maximum there.", "The values leave out spin–orbit coupling."], "values": {"mean_charges_e": {"Y": 1.81, "Au": -1.15, "Ga": -0.16}, "charges_of_unlike_sites_e": {"Au1": -1.04, "Au2": -1.26, "Au3": -1.16}, "mean_basin_volumes_Å3": {"Y": 15.3, "Au": 25.8, "Ga": 19.3}}, "structure": {"cell": {"a": 3.491, "b": 4.535, "c": 8.037}, "sites": [["Y", "1a", 0, 0, 0], ["Y", "1b", 0, 0.5, 0.4828], ["Au", "1c", 0.5, 0, 0.3314], ["Au", "1c", 0.5, 0, 0.6729], ["Au", "1d", 0.5, 0.5, 0.1381], ["Ga", "1d", 0.5, 0.5, 0.8177]], "relaxed_in": "r²SCAN", "starting_structure": "a calculated one from the Alexandria database"}, "ground_state": {"method": "r²SCAN", "program": "our DFT code", "energy_above_hull_meV_per_atom": 43, "magnetic_order": "none"}, "run_times": {"this_property": ["Our DFT code, r²SCAN single point with Bader charges (6 atoms, 720 k-points): 33 s on 4 vCPUs (AMD EPYC)."]}}